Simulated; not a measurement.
{"formula": "ZrTiZn17", "space_group": "R3m", "property": "electric field gradients and quadrupole couplings", "method": {"name": "r²SCAN", "program": "dft", "known_error": "In our tests on 74 crystals, none a known magnet or with a U, 83 quadrupole couplings lay typically 10% from the measured ones, but small ones can be far off, and in four salts with nearly degenerate d orbitals Fe's Mössbauer splittings were mostly 1.6 to 3 times too large."}, "notes": ["The gradients are for atoms at rest. Vzz is the tensor's principal value of largest size. A coupling is the size of eQVzz/h, for the isotope's tabulated quadrupole moment Q (Stone, IAEA, INDC(NDS)-0833, 2021). A site's number counts its element's sites in the structure's order.", "The gradients are those of the magnetic state, whose order, uneven filling of the orbitals or slight distortion can give a site a gradient or an asymmetry that the structure's symmetry forbids. Where it makes a site's atoms differ, the largest is given. An NQR line leaves out the hyperfine field of that order, which would split it."], "caution": "Some of these results are doubtful; see the notes after them.", "structure": {"cell": {"a": 8.67, "c": 12.767}, "sites": [["Zr", "3a", 0, 0, -0.0014], ["Ti", "3a", 0, 0, 0.3366], ["Zn", "3a", 0, 0, 0.5624], ["Zn", "3a", 0, 0, 0.7645], ["Zn", "9b", 0.1635, 0.8365, 0.15], ["Zn", "9b", 0.1696, 0.8304, 0.5013], ["Zn", "9b", 0.1755, 0.8245, 0.8471], ["Zn", "18c", 0.0296, 0.3596, 0.3327]], "relaxed_in": "r²SCAN", "starting_structure": "a calculated one from the Alexandria database"}, "values": {"sites": {"Zr": {"Vzz_1e21_V_per_m2": 1.94, "asymmetry": 0.0, "isotope": "91Zr", "quadrupole_coupling_size_MHz": 8.27, "highest_NQR_line_MHz": 2.48}, "Ti": {"Vzz_1e21_V_per_m2": 1.33, "asymmetry": 0.0, "isotope": "49Ti", "quadrupole_coupling_size_MHz": 7.96, "highest_NQR_line_MHz": 1.71}, "Zn1": {"Vzz_1e21_V_per_m2": -2.72, "asymmetry": 0.0, "Vzz_axis": "along c (along its bonds to Ti and Zn)", "isotope": "67Zn", "quadrupole_coupling_size_MHz": 8.03, "highest_NQR_line_MHz": 2.41}, "Zn2": {"Vzz_1e21_V_per_m2": -3.26, "asymmetry": 0.0, "Vzz_axis": "along c (towards a neighbouring Zn)", "isotope": "67Zn", "quadrupole_coupling_size_MHz": 9.62, "highest_NQR_line_MHz": 2.89}, "Zn3": {"Vzz_1e21_V_per_m2": 1.95, "asymmetry": 0.46, "Vzz_axis": "at 75° to its shortest bond (to Zn)", "isotope": "67Zn", "quadrupole_coupling_size_MHz": 5.74, "highest_NQR_line_MHz": 1.66}, "Zn4": {"Vzz_1e21_V_per_m2": 1.07, "asymmetry": 0.29, "Vzz_axis": "towards a neighbouring Zn", "isotope": "67Zn", "quadrupole_coupling_size_MHz": 3.17, "highest_NQR_line_MHz": 0.936}, "Zn5": {"Vzz_1e21_V_per_m2": 2.02, "asymmetry": 0.53, "Vzz_axis": "at 86° to its shortest bond (to Zn)", "isotope": "67Zn", "quadrupole_coupling_size_MHz": 5.97, "highest_NQR_line_MHz": 1.71}, "Zn6": {"Vzz_1e21_V_per_m2": 3.0, "asymmetry": 1.0, "isotope": "67Zn", "quadrupole_coupling_size_MHz": 8.85, "highest_NQR_line_MHz": 2.34}}}, "ground_state": {"method": "r²SCAN", "program": "dft", "energy_above_hull_meV_per_atom": 25, "magnetic_order": "antiferromagnetic"}, "notes_on_the_results": {"notes": ["At Zn4, a coarser mesh of k-points changes the gradient by 6%.", "At Zr and Ti, a coarser mesh of k-points may change the gradient by up to a quarter, or by 0.04 × 10²¹ V/m² where it is small.", "Where the asymmetry is near 1, Vzz's sign and axis say little.", "The remaining notes are on the crystal's structure and ground state.", "Only some starts reach its moments, and DFT often gives such a metal moments that the real one lacks, so this one's may not be real."]}, "run_times": {"this_property": ["r²SCAN single point with electric field gradients, 2 runs (38 atoms, spin-polarised): 4.1 min (100 k-points) and 4.9 min (200 k-points) on 16 vCPUs (Intel Xeon)."]}}